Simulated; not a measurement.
{"formula": "Na3Ba(O2)4", "space_group": "I4/mmm", "property": "plasma frequency and Fermi velocity", "method": {"name": "r²SCAN", "program": "The DFT code and BoltzTraP2 26.3.1", "known_error": "In our tests on 28 metals, its plasma frequencies missed the measured ones by 13% in the median and were mostly too high, most of all in the magnets Fe and FeSn, at 1.7 and 2.6 times the measured."}, "notes": ["BoltzTraP2 interpolated the bands from 288 irreducible k-points. The sums over the Fermi surface are at 300 K, without spin–orbit coupling. The plasma frequency is Drude's, unscreened. All electrons are taken to have one mean free path λ, which isn't calculated. Correlations that make electrons heavier are left out.", "These are the figures of the magnetic order that is given, and can change much with that order.", "The remaining notes are on the crystal's structure and ground state.", "r²SCAN can give a metal moments that are too large, or that the real one lacks, and can choose the wrong order."], "caution": "The crystal's structure or ground state is in some doubt; see the notes after the results.", "structure": {"cell": {"a": 6.369, "c": 8.315}, "sites": [["Na", "2a", 0, 0, 0], ["Na", "4d", 0, 0.5, 0.25], ["Ba", "2b", 0, 0, 0.5], ["O", "16m", 0.2388, 0.2388, 0.1683]], "relaxed_in": "r²SCAN", "starting_structure": "a calculated one from the Alexandria database"}, "values": {"plasma_frequency_eV": 1.51, "rms_fermi_velocity_1e5_m_per_s": 1.57, "resistivity_times_mean_free_path_1e-16_ohm_m2": 36.4, "lowest_plasma_frequency_eV": 0.88, "highest_plasma_frequency_eV": 1.75, "resistivity_times_mean_free_path_along_best_axis_1e-16_ohm_m2": 28.4, "resistivity_times_mean_free_path_along_worst_axis_1e-16_ohm_m2": 84.2, "spin_polarisation_of_current_percent": -100}, "ground_state": {"method": "r²SCAN", "program": "dft", "energy_above_hull_meV_per_atom": 49, "magnetic_order": "ferromagnetic"}, "notes_on_the_results": {"notes": ["The plasma frequency is 1.75 eV in the ab plane and 0.88 along c, with a root mean square of 1.51.", "The resistivity times λ is 28.4 × 10⁻¹⁶ Ω m² in the ab plane and 84.2 along c, with a harmonic mean of 36.4.", "The mean plasma frequency is 0.00 eV for the majority spin and 1.51 eV for the minority spin, which add in squares. In these sums the two spins have 0.00 and 0.50 states per eV and atom. With one relaxation time, the current's spin polarisation is 100%, in favour of the minority spin.", "The remaining notes are on the crystal's structure and ground state.", "The crystal's O₂ or O₃ groups have unpaired electrons, which r²SCAN spreads into a band. The superoxides of K, Rb and Cs are really insulators (Kováčik et al., 2012, arXiv:1206.1423), and this crystal may well be one too."]}, "run_times": {"this_property": ["r²SCAN single point with band energies, 5 runs (12 atoms, 8×8×8 k-mesh, spin-polarised): from 10 s (bands at 288 k-points) to 30 s (bands at 320 k-points) on 16 vCPUs, summing to 98 s.", "BoltzTraP2, band interpolation and Boltzmann transport, 3 runs (12 atoms): from 5 s (7 bands, 50 irreducible k-points) to 6 s (8 bands, 288 irreducible k-points) on 4 vCPUs (AMD EPYC), summing to 16 s.", "Together these used 27 vCPU-minutes."]}}